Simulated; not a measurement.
{"step": "Ti(NH3)I* → TiI* + NH3*", "face": "TiN(100)", "about": "Part of a network of reactions for the thermal atomic layer deposition of TiN on itself. The slab was cut from the crystal at rev-vdW-DF2's lattice (a = 4.230 Å), and is 6.4 Å thick, with its lowest 50% of atoms held and N and Ti outermost. In rev-vdW-DF2 it had the lowest surface energy of 6 endings with the film's own formula, of 6 low-index faces that aren't polar, each in its smallest cell. In rev-vdW-DF2's tests of this slab with Cl, CO and an adatom, a finer k-mesh than the energies' moved an energy of adsorption by up to 0.03 eV (1.4%), a wider cell (where the site was the same) by 0.010 eV (0.5%), and more held layers by 0.12 eV (6.2%), where the percentages are of those energies' mean size. Its low work function can bring the program's warning of density in the vacuum, but 7.5 Å more vacuum moved the energies of NH₃, NH₂ and Br by under 0.001 eV (0.1% of their binding). Vibrations are taken on a rigid slab, so by the reduced mass the stretch of a bond to one of its N, other than H's, can be a quarter or more too low.", "method": "Plane-wave PAW DFT in our DFT code. rev-vdW-DF2 made the structures and vibrations, from starts that learned potentials proposed, and r²SCAN+rVV10, optB88-vdW and RPBE are single points on those structures. optB88-vdW is close kin to rev-vdW-DF2, so their agreement shows little, and RPBE has no dispersion, so it binds large fragments too weakly. A star marks what is adsorbed. Each fragment is alone in its cell on a clean face, where a film that grows is crowded and rough. Energies are electronic, with no zero-point energy unless they say so. The slab is Ti48N48, with its lowest 48 atoms held, in a cell of 1.07 nm² by 25 Å, with a dipole correction. Its k-mesh is 2×2 shifted for structures and 3×3 for energies, which are extrapolated from a Gaussian smearing of 0.2 eV. Each energy had a search for lower electronic states. rev-vdW-DF2's also tested for a magnet, and the other methods have spin only where it found one. Wavenumbers are with the slab held still, so by the reduced mass the stretch of a bond to one of its atoms is too low, by up to about half where that atom is much the lighter. Reactants and products are each at their lowest found, and apart, from runs that aren't among those timed here. Atoms count as bonded within 1.22 times the sum of their covalent radii plus 0.1 Å, and hollows of different stacking aren't told apart.", "search": "The learned potential PET-MAD began 18 scans and 40 guesses with the bonds half made, and refined the lowest, which it also tried at 24 other places. Another learned potential climbed from 32 copies of the lowest tops. DFT tried 3 of the lowest paths, and a lower one may exist. Moves between sites and conformers are taken to be faster than the step. One calculator jumped between all these structures, which is the likely cause of any warning on its trajectory's energy.", "known_errors": ["Against 15 barriers of small molecules on Ru, Rh, Ir and NiAl, derived from measurements (three are those of functionals that match molecular beams, one of them RPBE), the mean absolute error was 0.41 eV (46% of the mean size) in rev-vdW-DF2, 0.50 (55%) in r²SCAN+rVV10, 0.35 (39%) in optB88-vdW and 0.16 (18%) in RPBE. On average rev-vdW-DF2 put the 7 from the gas 0.56 eV (77%) too low, the 5 splittings on the surface 0.29 eV (31%) too low and the 3 recombinations 0.28 eV (22%) too high. In rev-vdW-DF2, 29 differences between them of over 0.2 eV (0.87 on average) were 58% off, and 86% had the right sign. So rev-vdW-DF2 missed our pass mark (0.2 eV and 25%, with differences under 50% off and 85% right in sign). RPBE met it. Trends between faces are barely tested. No measured case had a halogen, a precursor or a large ligand, or was on Mo or a silicide.", "In all 26 whole reactions that were checked against tabulated enthalpies (of metal halides, carbonyls and RuO₄), all four methods put the way from the gaseous precursor to the film too far uphill, by a mean 1.6 to 1.9 eV a molecule (47% to 57% of the mean size). Their spread doesn't show this error, and how it's shared among the steps is unknown.", "A random 162 steps were searched again on PET-MAD alone, about three times as hard and from another seed. In rev-vdW-DF2 its top was over 0.1 eV lower (about 14% of a typical barrier) in 24, and that much higher in 11. Only 10 of the lower ones were converged saddles that lead to the products, and those were at most 0.5 eV lower.", "As a test of the program alone, VASP made r²SCAN+rVV10 single points on the same structures for 1099 steps of smaller fragments without spin. Its barriers differed from our DFT code's by a mean 0.004 eV (0.6% of their mean size), and by at most 0.03."], "outcome": "The top is a saddle that was converged on DFT's forces, with a negative curvature along its mode. DFT relaxations from its two sides gave the structures before and after it. Those could stop at 0.05 eV/Å, so either may be a shelf and no true minimum.", "top_above_the_reactants_eV": {"rev-vdW-DF2": 0.54, "r²SCAN+rVV10": 0.45, "optB88-vdW": 0.53, "RPBE": 0.59, "range": "0.14 eV, 27% of their mean size (0.09 eV without RPBE)"}, "reaction_energy_eV": {"rev-vdW-DF2": 0.37, "r²SCAN+rVV10": 0.33, "optB88-vdW": 0.35, "RPBE": 0.43, "range": "0.10 eV, 27% of their mean size (0.04 eV without RPBE)", "signs": "agree"}, "rates": {"about": "By transition-state theory, at kT/h over the highest in free energy of the top and the two sides, with no tunnelling, diffusion or count of equivalent paths. Where two fragments meet, a constant is per site, and is to be multiplied by both coverages. The adsorbate's atoms vibrate harmonically on a rigid slab, with imaginary modes and those under 50 cm⁻¹ raised to that, which understates the entropy of what is loosely bound.", "°C": [200, 300, 400], "forward": {"rev-vdW-DF2_zero_point_change_to_the_top_eV": -0.02, "rev-vdW-DF2_prefactor_over_the_top_at_300_°C_per_s": "2.6e+12", "log10_rate_constant_per_s": {"rev-vdW-DF2": [6.8, 7.8, 8.5], "r²SCAN+rVV10": [7.8, 8.6, 9.2], "optB88-vdW": [7.0, 7.9, 8.6], "RPBE": [6.3, 7.4, 8.1], "range": [1.5, 1.2, 1.1], "range_without_RPBE": [1.0, 0.8, 0.7]}}, "backward": {"rev-vdW-DF2_zero_point_change_to_the_top_eV": -0.02, "rev-vdW-DF2_prefactor_over_the_top_at_300_°C_per_s": "1.5e+12", "log10_rate_constant_per_s": {"rev-vdW-DF2": [10.6, 10.9, 11.1], "r²SCAN+rVV10": [11.1, 11.3, 11.4], "optB88-vdW": [10.5, 10.8, 11.0], "RPBE": [10.6, 10.9, 11.1], "range": [0.6, 0.5, 0.4], "range_without_RPBE": [0.6, 0.5, 0.4]}}}, "in_rev-vdW-DF2": {"apart": {"Ti(NH3)I*": "Ti to 1 N and 4 Ti; I to 1 Ti", "TiI*": "Ti to 1 N and 4 Ti; I to 1 Ti", "NH3*": "N to 1 Ti"}, "along_the_path": {"before": {"eV_against_the_top_on_the_structures_mesh": -0.53, "parting_Ti1–N3_Å": 2.22, "bonded": "Ti to 1 N and 4 Ti; I to 1 Ti"}, "top": {"eV_against_the_top_on_the_structures_mesh": 0.0, "parting_Ti1–N3_Å": 2.73, "bonded": "Ti to 1 N and 4 Ti; I to 1 Ti; N to 1 Ti"}, "after": {"eV_against_the_top_on_the_structures_mesh": -0.31, "parting_Ti1–N3_Å": 3.59, "bonded": "Ti to 2 N and 2 Ti; N to 1 Ti"}}, "at_the_top": {"bonds_to_the_slab_Å": {"Ti1–N(s)": [1.89], "Ti1–Ti(s)": [2.81, 2.85, 3.05, 3.05], "I2–Ti(s)": [3.31], "N3–Ti(s)": [2.41]}, "own_bonds_Å": {"Ti1–I2": 2.71, "N3–H4": 1.03, "N3–H5": 1.03, "N3–H6": 1.03}, "bader_charge_e": 0.22, "bader_charges_e": {"Ti1": 0.91, "I2": -0.65, "N3": -1.15, "H4": 0.36, "H5": 0.38, "H6": 0.38}, "work_function_eV": {"clean": 3.17, "with_it": 3.38}, "d_band_centre_of_the_bonded_atoms_when_clean_eV": 0.79, "moment_of_the_cell_μB": 1.85, "largest_move_of_a_slab_atom_Å": 0.12, "wavenumbers_cm-1": "82i 28 30 51 103 144 184 214 223 300 392 527 1123 1576 1588 3231 3337 3401", "structure_Å": "Ti1 0.00 0.00 1.86; I2 0.57 -2.28 3.23; N3 2.60 0.70 2.34; H4 2.27 1.52 2.86; H5 2.56 -0.12 2.95; H6 3.59 0.87 2.11; Ti(s) -0.27 2.32 -0.10; Ti(s) 2.29 0.59 -0.06; Ti(s) -2.00 -0.27 -0.10; Ti(s) 0.59 -2.01 -0.07; N(s) 0.16 0.16 -0.01"}}, "run_times": ["a search for a fragment's poses with the learned potential PET-MAD (102 atoms): 372 s on 16 vCPUs (AMD EPYC).", "a search for a step's saddles with the learned potential PET-MAD (102 atoms): 1,434 s on 16 vCPUs (Intel Xeon).", "rev-vdW-DF2 search for a saddle and its ends in our DFT code, with the learned potential PET-MAD choosing the steps, 2 runs (102 atoms): 2,151 to 3,295 s each on 16 vCPUs (Intel Xeon).", "rev-vdW-DF2 relaxation of a slab in our DFT code (96 atoms): 72 s on 16 vCPUs (Intel Xeon).", "rev-vdW-DF2 single point on a slab in our DFT code, with a search for lower electronic states, 2 runs (96 atoms): 53 to 339 s each on 16 vCPUs (AMD EPYC, Intel Xeon).", "r²SCAN+rVV10 single point on a slab in our DFT code, with a search for lower electronic states (96 atoms): 141 s on 16 vCPUs (AMD EPYC).", "optB88-vdW single point on a slab in our DFT code, with a search for lower electronic states (96 atoms): 53 s on 16 vCPUs (AMD EPYC).", "RPBE single point on a slab in our DFT code, with a search for lower electronic states (96 atoms): 125 s on 16 vCPUs (Intel Xeon).", "searches for saddles and their ends with a learned potential, and not DFT (102 atoms): 17 s on one shared H100.", "rev-vdW-DF2 single point on a slab in our DFT code, with a search for lower electronic states (102 atoms): 381 s on 32 vCPUs (Intel Xeon).", "r²SCAN+rVV10 single point on a slab in our DFT code, with a search for lower electronic states (102 atoms): 363 s on 32 vCPUs (Intel Xeon).", "optB88-vdW single point on a slab in our DFT code, with a search for lower electronic states (102 atoms): 813 s on 32 vCPUs (Intel Xeon).", "RPBE single point on a slab in our DFT code, with a search for lower electronic states (102 atoms): 469 s on 32 vCPUs (Intel Xeon).", "rev-vdW-DF2 force constants of an adsorbate by finite differences in our DFT code (102 atoms): 867 s on 16 vCPUs (AMD EPYC)."]}